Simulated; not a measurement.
{"formula": "CaZn2Ge2", "space_group": "I4/mmm", "property": "Seebeck coefficient against doping and temperature", "of": {"carriers": "holes"}, "method": {"name": "Boltzmann equation at a constant relaxation time, on HSE06's bands with spin–orbit coupling, as our own script fitted them to its levels and r²SCAN's", "program": "The DFT code and BoltzTraP2 26.3.1", "known_error": "In our tests on five undoped semimetals at 300 K, it had the wrong sign in two, and missed the measured coefficients by 8 to 79 μV/K, while it gave another, Fe₂VAl, a false gap of about 1 eV. In later tests with the DFT code on ScAs and WSi₂, whose bands overlap by over 1 eV, it had the right signs, and missed their small coefficients by up to 7 μV/K. Our only test on a doped crystal whose bands overlap by over 0.1 eV in r²SCAN was Cu₃SbSe₄, which is really a semiconductor, and there it missed measured coefficients by up to 370 μV/K."}, "notes": ["Each mass is that of one parabolic band with as many holes and the same conductivity or Seebeck coefficient. Those are of the holes alone, and count the undoped crystal's own among them.", "The values without an axis are for grains of all orientations side by side.", "While one sign of carrier conducts, the coefficient depends on how the relaxation time changes with energy, and not on its length. The second set of values has scattering in proportion to the density of states, which in doped crystals missed measurements by more, nearly always falling short, and sometimes had the wrong sign. Among undoped semimetals it had the measured sign in CoSi, NbP, NbAs, TaAs and ScAs, but on r²SCAN's bands not in Fe₂VAl.", "Doping only moves the Fermi level in the static crystal's bands, which is crude at 10²¹ per cm³. Phonon drag and polarons are left out, and whether the crystal can be so doped or so heated isn't calculated.", "The remaining notes are on the crystal's structure and ground state.", "A real form can lie above another if it is made at high pressure or temperature. DFT can also misrank two forms, as r²SCAN puts rutile above anatase, and hcp Co above bcc."], "caution": "Some of these results are doubtful; see the notes after them.", "values": {"seebeck_coefficient_microvolt_per_K": null}, "structure": {"cell": {"a": 4.259, "c": 10.576}, "sites": [["Ca", "2a", 0, 0, 0], ["Zn", "4d", 0, 0.5, 0.25], ["Ge", "4e", 0, 0, 0.3827]], "relaxed_in": "r²SCAN", "starting_structure": "a measured one from the Crystallography Open Database"}, "ground_state": {"method": "r²SCAN", "program": "dft", "energy_above_hull_meV_per_atom": 23, "magnetic_order": "none"}, "notes_on_the_results": {"notes": ["The interpolation misses further points by about 18 meV, which is more than our check allows. So the figures are only a guide, and aren't counted as this crystal's values.", "The bands are r²SCAN's, corrected by a fit to HSE06's own levels at 89 k-points. Near the edges the fit misses a point that is left out of it by about 28 meV, on average.", "The bands have an overlap of 1.14 eV, against an overlap of 1.05 eV in r²SCAN with spin–orbit coupling. A narrow gap or an overlap can change much with the method, and these results with it.", "Within 0.3 eV of their top, the valence bands have maxima at a point near k = (0.36, 0, 0.95) (4 valleys) and at a point near k = (0.25, 0.07, 0.97) (8 valleys, 0.18 eV lower). Here k is in the reciprocal axes of the conventional cell. Valleys with a barrier of under 15 meV between them count as one.", "BoltzTraP2 interpolated the bands from 778 k-points that symmetry leaves distinct, and misses further points in and around the overlap by about 18 meV.", "If the real crystal has a gap, even HSE06 may leave it too narrow or closed, since the structure was relaxed without one, which can move the bonds that set it.", "The undoped crystal's own electrons and holes change the coefficient by 10 μV/K or more up to 10²¹ per cm³ at 300 K, up to 10²¹ at 600 K and up to 10²¹ at 900 K, and the second set's often at heavier doping and lower temperature too. Those values, of which some even have their sign reversed, hang on the overlap, and on giving electrons and holes the same relaxation time.", "The undoped values hang on the overlap, and the coefficient above all on the assumption that electrons and holes have the same relaxation time.", "The highest power factor is sought among the dopings of 10¹⁷ to 10²¹ per cm³ that give the coefficient the carriers' own sign, and leave the Fermi level within 0.5 eV of the overlap. At 300 and 600 K it is still rising at one of those limits. At 300, 600 and 900 K its coefficient is under 100 μV/K in size, so the carriers' own conduction of heat would leave a poor thermoelectric.", "The remaining notes are on the crystal's structure and ground state.", "Another structure of this formula, one from Alexandria in space group P4/nmm, lies 6 meV per atom below the crystal."]}, "run_times": {"this_property": ["r²SCAN+SOC single point with band energies, 8 runs (5 atoms, 512 k-points): from 14 s (bands at 130 k-points) to 22 s (bands at 117 k-points) on 16 vCPUs, summing to 2.2 min.", "r²SCAN+SOC single point with band energies, 2 runs (5 atoms, 512 k-points): 19 s (bands at 11 k-points) and 21 s (bands at 12 k-points) on 4 vCPUs (AMD EPYC).", "Gaussian-process model of a hybrid's correction to the bands, 5 runs: 1 to 2 s each on 4 vCPUs (AMD EPYC), summing to 6 s.", "HSE06+SOC single point with band energies, 4 runs (5 atoms, 75 k-points, light settings): from 4.6 min (bands at 18 k-points) to 6.4 min (bands at 23 k-points) on 16 vCPUs (AMD EPYC), summing to 21 min.", "BoltzTraP2, band interpolation and Boltzmann transport (5 atoms, 6 bands, 778 irreducible k-points): 26 s on 4 vCPUs (AMD EPYC).", "BoltzTraP2, band interpolation and search for valleys (5 atoms, 6 bands, 778 irreducible k-points): 23 s on 4 vCPUs (AMD EPYC).", "Together these used 6.4 vCPU-hours."]}}